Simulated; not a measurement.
{"formula": "Y2PdPt5", "space_group": "Pbam", "property": "Bader charges", "method": {"name": "r²SCAN, with Bader's analysis of the density", "program": "our DFT code", "known_error": "In our tests on over 100 crystals, our DFT code's and VASP's mean charges of an element differed by 0.01 e in the median, and by about 0.3 e at most, in perchlorates, where our DFT code's match a calculation with all the electrons."}, "notes": ["A Bader charge is not an oxidation state: in a salt it's usually smaller, and in an alloy it also counts how the atoms share the space.", "Our own script averages the atoms' charges, and gives any maximum of the density on a bond between two like atoms of a non-metal or metalloid to those atoms.", "Electrons between the atoms, as in an electride, count as an atom's unless the density has a maximum there.", "The values leave out spin–orbit coupling."], "structure": {"cell": {"a": 5.8, "b": 11.611, "c": 4.083}, "sites": [["Y", "4g", 0.2445, 0.1243, 0], ["Pd", "2b", 0, 0, 0.5], ["Pt", "2d", 0, 0.5, 0.5], ["Pt", "4g", 0.2427, 0.3741, 0], ["Pt", "4h", 0.008, 0.7503, 0.5]], "relaxed_in": "r²SCAN", "starting_structure": "a calculated one from the Alexandria database"}, "values": {"mean_charges_e": {"Y": 1.79, "Pd": -0.34, "Pt": -0.65}, "mean_basin_volumes_Å3": {"Y": 12.3, "Pd": 16.9, "Pt": 19.2}}, "ground_state": {"method": "r²SCAN", "program": "our DFT code", "energy_above_hull_meV_per_atom": 1, "magnetic_order": "none"}, "run_times": {"this_property": ["Our DFT code, r²SCAN single point with Bader charges (16 atoms, 324 k-points): 12 s on 16 vCPUs (AMD EPYC)."]}}